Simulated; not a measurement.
{"fragment": "MoBr4", "formula": "MoBr4", "covered_by": "I*, 8 in the cell, or 5.9 a nm²", "face": "Mo₃Si(110)", "about": "Part of a network of reactions for the thermal atomic layer deposition of Mo3Si on itself. The slab was cut from the crystal at rev-vdW-DF2's lattice (a = 4.891 Å), and is 6.7 Å thick, with its lowest 44% of atoms held and Si outermost. In rev-vdW-DF2 it had the lowest surface energy of 15 endings of 5 low-index faces that aren't polar, each in its smallest cell, at chemical potentials midway between those of the film's equilibria with its two neighbouring solids. In rev-vdW-DF2's tests of this slab with Cl, CO and an adatom, a finer k-mesh than the energies' moved an energy of adsorption by up to 0.008 eV (0.5%), a wider cell (where the site was the same) by 0.005 eV (0.3%), and more held layers by 0.05 eV (3.1%), where the percentages are of those energies' mean size.", "method": "Plane-wave PAW DFT in our DFT code. rev-vdW-DF2 made the structures and vibrations, from starts that learned potentials proposed, and r²SCAN+rVV10, optB88-vdW and RPBE are single points on those structures. optB88-vdW is close kin to rev-vdW-DF2, so their agreement shows little. RPBE has no dispersion, so it binds large fragments too weakly, to the slab and to each other. A star marks what is adsorbed. Energies are electronic, with no zero-point energy unless they say so. PET-MAD ran with D3 dispersion. The slab is Mo48Si24, with its lowest 32 atoms held, in a cell of 1.35 nm² by 27.5 Å, with a dipole correction. Its k-mesh is 2×2 shifted for structures and 3×3 shifted for energies, which are extrapolated from a Gaussian smearing of 0.2 eV. Each energy had a search for lower electronic states. rev-vdW-DF2's also tested for a magnet, and the other methods have spin only where it found one. In a bond or a structure the slab's atoms are marked (s) and the layer's (l), and z is from the slab's highest atom under the layer alone. Atoms count as bonded within 1.22 times the sum of their covalent radii plus 0.1 Å, and hollows of different stacking aren't told apart. Wavenumbers are with the slab held still, so by the reduced mass the stretch of a bond to one of its atoms is too low, by up to about half where that atom is much the lighter. The layer is held still too, so the stretch of a heavy atom's bond to one of its light atoms can be several times too low. The layer's copies are spectators, and whatever the equation names is added to them. Every structure has that same count, which stay whole on the slab but are arranged anew, and its energy is taken against the layer alone, as its own search arranged it, which needn't be the lowest way. What is added can squeeze the spectators into the rest of a small cell, which can cost more than on a wide face at this coverage. Only a metal atom that is added, bare or in a complex, may bond to spectators, and not if one of its ligands is their like. Any other bond to one counts as another species, and so as another step. Whether such a layer would form, or last at a process's temperature, isn't tested here.", "the_layer_alone_in_rev-vdW-DF2": {"copies_by_their_bonds": {"I to 1 Mo and 1 Si": 8}}, "known_errors": ["Against 9 binding energies of H, O and small molecules on Ru, Rh and Ir, derived from measurements, the mean absolute error was 0.33 eV (29% of the mean size) in rev-vdW-DF2, 0.49 (43%) in r²SCAN+rVV10, 0.33 (29%) in optB88-vdW and 0.29 (25%) in RPBE. In rev-vdW-DF2, all of them were too strong. RPBE's error is mostly that of NH₃ and two alkanes, which it binds too weakly or not at all. In rev-vdW-DF2, 7 differences between them of over 0.2 eV (0.61 on average) were 25% off, and 100% had the right sign. So rev-vdW-DF2 missed our pass mark (0.2 eV and 25%, with differences under 50% off and 85% right in sign). Trends between faces are barely tested. No measured case had a halogen, a precursor or a large ligand, or was on Mo or a compound.", "In all 26 whole reactions that were checked against tabulated enthalpies (of metal halides, carbonyls and RuO₄), all four methods put the way from the gaseous precursor to the film too far uphill, by a mean 1.6 to 1.9 eV a molecule (47% to 57% of the mean size). Their spread doesn't show this error, and how it's shared among the steps is unknown.", "That check is of clean faces. Among spectators only two values were checked, water's binding among O on Ru and CO's barrier to burning among O on Rh (with 0.44 of a layer, against the measured 0.5), and the mean absolute error was 0.18 eV (20% of the mean size) in rev-vdW-DF2, 0.33 (37%) in r²SCAN+rVV10, 0.18 (21%) in optB88-vdW and 0.27 (30%) in RPBE. These are too few for a pass.", "A lower arrangement may exist. A fragment that is no step's reactant has seldom had such a start.", "Of 161 random states and tops on covered faces, a search twice as long from another seed found one lower by over 0.1 eV for 29 (18%), by 1.12 eV at most, and only a higher one for 25. It found one for 1 of the 2 that had none.", "In 14 random cases with no spin in the narrower cells, VASP's r²SCAN+rVV10 gave the saddles' heights over their two ends within 0.008 eV of this program's on average (1.0% of their mean size), and 0.04 eV at worst."], "search": "The learned potential PET-MAD relaxed 56 starts, and then 48 changes to the lowest. The starts brought the free molecule down onto the layer or into a hole in it, or took its poses from the clean face, so a lower form may lie behind a barrier. Some were set aside, as two spectators came within bonding distance (23 starts). Another learned potential relaxed the lowest again. DFT relaxed 5 of the proposed structures.", "reaction": "MoBr4(g) → MoBr4*", "its_energy_eV": {"covered": {"rev-vdW-DF2": -0.41, "r²SCAN+rVV10": -0.48, "optB88-vdW": -0.56, "RPBE": 0.22, "range": "0.78 eV, 187% of their mean size (0.15 eV without RPBE)", "signs": "differ, but only by RPBE's"}, "clean": {"rev-vdW-DF2": -3.6, "r²SCAN+rVV10": -3.33, "optB88-vdW": -3.52, "RPBE": -1.73}}, "rise_from_the_clean_face_eV": {"rev-vdW-DF2": 3.19, "r²SCAN+rVV10": 2.85, "optB88-vdW": 2.96, "RPBE": 1.95, "range": "1.24 eV, 45% of their mean size (0.34 eV without RPBE)", "signs": "agree"}, "in_rev-vdW-DF2": {"bonded": "it lies clear of the slab", "bonded_on_the_clean_face": "Mo to 3 Mo and 1 Si; Br to 1 Mo (×2); Br to 1 Si (×2)", "bonds_to_the_slab_Å": "none, and the nearest contact is 5.30 Å", "own_bonds_Å": {"Mo1–Br2": 2.39, "Mo1–Br3": 2.38, "Mo1–Br4": 2.38, "Mo1–Br5": 2.39}, "bader_charge_e": -0.03, "bader_charges_e": {"Mo1": 1.44, "Br2": -0.37, "Br3": -0.36, "Br4": -0.36, "Br5": -0.37}, "work_function_eV": {"the_layer_alone": 4.83, "with_it": 4.84}, "moment_of_the_cell_μB": 1.99, "wavenumbers_cm-1": "7 7 17 18 22 25 57 58 60 64 65 226 304 304 311", "to_the_nearest_spectators_Å": ["Br3–I(l) 3.89", "Br5–I(l) 3.91", "Br3–I(l) 4.02"], "structure_Å": "Mo1 0.00 0.00 6.15; Br2 -0.93 2.06 5.38; Br3 -1.25 -1.79 5.18; Br4 -0.13 -0.11 8.53; Br5 2.28 -0.19 5.46; I(l) -2.86 0.02 2.13; I(l) 1.22 1.53 2.12; I(l) 1.17 -2.83 2.14"}, "notes": ["MoBr4* is bound differently on the clean face (Mo to 3 Mo and 1 Si; Br to 1 Mo (×2); Br to 1 Si (×2)), so the two faces' values are of unlike states."], "doubts": ["Some of these results are doubtful; see the notes after them."], "notes_on_the_results": {"doubts": ["In rev-vdW-DF2 1 of 5 starts of MoBr4* didn't stay as they were. The lowest of those bonded to a spectator, or changed or pushed off one, 0.48 eV above the given state.", "On PET-MAD 58 of 112 starts of MoBr4* on the clean face broke up, so it may split as it lands. Its state is only the lowest that stayed whole."]}, "run_times": ["a search for a fragment's layers with the learned potential PET-MAD (84 atoms): 1,198 s on 16 vCPUs (AMD EPYC).", "anneals by molecular dynamics, and relaxations with a learned potential, and not DFT (80 atoms): 90 s on one shared H100.", "relaxations with a learned potential, and not DFT, 2 runs (80 to 85 atoms): 1 to 2 s each on one shared H100.", "rev-vdW-DF2 relaxation of a slab in our DFT code, 8 runs (80 to 85 atoms): 91 to 621 s each on 16 vCPUs (AMD EPYC, Intel Xeon).", "rev-vdW-DF2 single point on a slab in our DFT code, with a search for lower electronic states, 5 runs (80 to 85 atoms): 63 to 1,410 s each on 16 vCPUs (AMD EPYC, Intel Xeon).", "a search for a fragment's poses with the learned potential PET-MAD (77 atoms): 1,375 s on 16 vCPUs (AMD EPYC).", "a search for a fragment's poses among spectators with the learned potential PET-MAD (85 atoms): 588 s on 16 vCPUs (AMD EPYC).", "r²SCAN+rVV10 single point on a slab in our DFT code, with a search for lower electronic states, 3 runs (80 to 85 atoms): 249 to 559 s each on 16 vCPUs (AMD EPYC).", "optB88-vdW single point on a slab in our DFT code, with a search for lower electronic states, 3 runs (80 to 85 atoms): 54 to 503 s each on 16 vCPUs (AMD EPYC, Intel Xeon).", "RPBE single point on a slab in our DFT code, with a search for lower electronic states, 3 runs (80 to 85 atoms): 48 to 377 s each on 16 vCPUs (AMD EPYC).", "rev-vdW-DF2 force constants of an adsorbate by finite differences in our DFT code (85 atoms): 865 s on 16 vCPUs (AMD EPYC).", "rev-vdW-DF2 relaxation with a molecule's height held in our DFT code, with the learned potential PET-MAD choosing the steps (85 atoms): 341 s on 16 vCPUs (Intel Xeon)."]}